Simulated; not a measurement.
{"formula": "NdHg", "space_group": "Pm-3m", "property": "optical response and colour of a metal", "method": {"name": "r²SCAN", "program": "our DFT code", "known_error": "In our tests on 21 metals, its reflectance near 633 nm missed the measured one by 4 percentage points in the median, but by 19 to 28 in copper, TiN and AuAl₂, and in an earlier test by 38 in VN."}, "notes": ["The spectrum is that of independent particles, without local fields or spin–orbit coupling. The free electrons' damping isn't calculated, but taken as 0.1 eV. The transitions between bands are smeared by 0.1 eV, and their lifetimes, which would smooth peaks and dips, are left out.", "A reflectance is a flat surface's at normal incidence, and the colour is that of its mirror reflection in daylight. They and ε are means over polarisations. The film is free-standing and has that mean ε, and the sunlight is AM1.5G. The sphere is far smaller than the wavelength, and a value for a range is a mean over photon energy.", "These are the figures of the magnetic order that is given, and can change much with that order. The plasma energy and colour can be far off if the moments are false. The 4f electrons of Nd are held in the core, so every transition from or to them is missing.", "The lowest plasmon is taken as the first energy at which ε₁ rises through zero with an ε₂ under 2, or under 5 if that zero is sharp. The strongest peak of energy loss can lie far higher. Over 8 eV ε₁ often grazes zero, so the plasmon can be many eV wide, and another zero could have counted. Its energy hasn't been tested against measurement.", "The remaining notes are on the crystal's structure and ground state.", "Nd is calculated as trivalent, with its 4f electrons held in the core, so their moment and levels are left out. Its PAW file is pslibrary's, regenerated with an added f projector that was set by agreement with VASP.", "The ground state's values with spin–orbit coupling are our DFT code's without it, plus the changes that VASP finds in r²SCAN, since our DFT code can't add it with our PAW files that hold 4f electrons in the core."], "caution": "The crystal's structure or ground state is in some doubt; see the notes after the results.", "structure": {"cell": {"a": 3.812}, "sites": [["Nd", "1a", 0, 0, 0], ["Hg", "1b", 0.5, 0.5, 0.5]], "relaxed_in": "r²SCAN", "starting_structure": "a measured one from the Crystallography Open Database"}, "values": {"unscreened_plasma_energy_of_free_electrons_eV": 4.65, "lowest_plasmon_eV": 12.02, "interband_onset_eV": null, "reflectance_percent": {"450 nm": 52, "550 nm": 53, "633 nm": 55, "650 nm": 55}, "permittivity_at_633_nm": {"ε1": -2.8, "ε2": 17}, "interband_ε2": {"0.5 eV": 25, "0.75 eV": 29, "1 eV": 37, "1.25 eV": 29, "1.5 eV": 21, "2 eV": 17, "3 eV": 12, "5 eV": 6.4}, "plasmonic_quality_−ε1/ε2_at_633_nm": 0.16, "colour_CIELAB": {"L*": 78, "a*": 2, "b*": 1, "C*": 2}, "sunlight_absorbed_by_an_opaque_piece_percent": 41, "daylight_through_a_10_nm_film_percent": 28, "absorption_of_a_small_sphere_in_water_um2_per_um3": {"400 to 700 nm": 18, "700 to 1350 nm": 5.8}, "mean_interband_ε2_from_800_to_2500_nm": 29}, "ground_state": {"method": "r²SCAN", "program": "our DFT code", "energy_above_hull_meV_per_atom": 0, "magnetic_order_without_4f_moments": "ferromagnetic"}, "notes_on_the_results": {"notes": ["The mean ε₁ first rises through zero at 7.20 eV, but with an ε₂ of 2.4 that is too damped to count as a plasmon. With such a loss a zero counts only if its width is under a fifth of its energy, and this one's width is 1.83 eV. The lowest zero that is sharp, or has little loss, is the plasmon at 12.02 eV.", "Up to 8 eV, the mean ε₂ of the transitions between bands has local peaks of 37 at 1.0 eV, 6.8 at 5.1 eV and 3.2 at 7.5 eV. It is already over 1 at 0.3 eV, the lowest energy that is looked at, so no onset is given. A clear window, in which it stays under 1 just above the plasmon, is looked for only where the plasmon lies under 5 eV.", "The absorption of a small sphere of it in water has no strong, clear peak between 0.5 and 5 eV, but rises to 70 μm² per μm³ by 5 eV. The sphere's plasmon needs ε₁ near −3.5 and a small ε₂.", "The remaining notes are on the crystal's structure and ground state.", "DFT often gives a metal weak moments, outside its 4f shells, that the real one lacks, so this one's may not be real."]}, "run_times": {"this_property": ["Our DFT code, r²SCAN single point with independent-particle optics (2 atoms, 4,000 k-points, 21 empty bands, spin-polarised): 2.6 min on 4 vCPUs (AMD EPYC)."]}}